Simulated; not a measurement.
{"formula": "Rb3CuCd2Cl9", "space_group": "P-3m1", "property": "band gap", "method": {"name": "HSE06, without phonons or spin–orbit coupling", "program": "The DFT code, with its own PAW data", "known_error": "In our tests on 44 magnetic insulators of 3d metals, HSE06 missed the measured gap, mostly an edge of absorption, by 0.7 eV on average, and was usually too wide."}, "notes": ["The remaining notes are on the crystal's structure and ground state.", "Without a U, r²SCAN+rVV10 can turn an insulating oxide or halide with moments into a metal.", "r²SCAN+rVV10 can give a metal moments that are too large, or that the real one lacks, and can choose the wrong order."], "caution": "The crystal's structure or ground state is in some doubt; see the notes after the results.", "values": {"band_gap_eV": 1.46, "gap_type": null, "least_direct_gap_eV": null, "sizes_of_the_largest_moments_within_atomic_spheres_μB": {"Cu": 0.71}}, "structure": {"cell": {"a": 7.143, "c": 8.78}, "sites": [["Rb", "1a", 0, 0, 0], ["Rb", "2d", "1/3", "2/3", 0.3342], ["Cu", "1b", 0, 0, 0.5], ["Cd", "2d", "1/3", "2/3", 0.8226], ["Cl", "3e", 0.5, 0, 0], ["Cl", "6i", 0.1602, 0.8398, 0.6576]], "relaxed_in": "r²SCAN+rVV10", "starting_structure": "a calculated one from the Alexandria database"}, "ground_state": {"method": "r²SCAN+rVV10", "program": "dft", "energy_above_hull_meV_per_atom": 39, "band_gap_eV": 0.0, "magnetic_order": "ferromagnetic", "kind_of_order_is_decided_in_this_method": false}, "notes_on_the_results": {"notes": ["By itself the majority spin has a gap of 3.39 eV, and the minority spin one of 1.46.", "The band edges were sought over the whole zone, but the least direct gap wasn't.", "HSE06's state is the lowest that the DFT code found in a search among other orbitals, spin states and valences, in the ground state's cell and magnetic order.", "It lies 28 meV per atom below the state that HSE06 reaches without a search, which has no gap.", "Its orbitals appear to be complex ones, which carry currents even without spin–orbit coupling, since the DFT code gave up the symmetry between k and −k for them.", "Exact exchange can favour those in a structure that is held symmetric, whereas a distortion might favour real orbitals, with another gap.", "The search can miss a lower state, and doesn't try orders of the charges or orbitals that need a larger cell.", "The gap is from a k-mesh of 36 points, and changes by under 1% on one of 96.", "The structure was relaxed as a metal's, since r²SCAN+rVV10 leaves it no gap.", "The remaining notes are on the crystal's structure and ground state.", "The magnetic order is undecided, since the lowest states are too close to rank with confidence.", "The Cu ions lie on a symmetry axis and, by a rough count from the net moment, may have their d level partly filled. Uniform strains that split it led to no clearly lower state, but no run started from a Jahn–Teller distortion that alternates from ion to ion. So r²SCAN+rVV10 could have missed a gap that needs such a distortion, or an order of the orbitals or charges.", "The ground state's Fermi level lies about 0.3 eV below a gap of about 1.7 eV, with 1 hole between them for every 15 atoms."]}, "run_times": {"this_property": ["HSE06 single point (15 atoms, 36 k-points, spin-polarised): 30 s on 16 vCPUs (Intel Xeon).", "HSE06 search for a lower state of the electrons (15 atoms, 36 k-points, spin-polarised): 13 min on 16 vCPUs (Intel Xeon).", "HSE06 single point with a search for the band edges (15 atoms, 36 k-points, spin-polarised): 4.4 min on 16 vCPUs (Intel Xeon).", "HSE06 single point with a search for the band edges, on a denser k-mesh (15 atoms, 96 k-points, spin-polarised): 6.0 min on 16 vCPUs (Intel Xeon).", "Together these used 6.3 vCPU-hours."]}}